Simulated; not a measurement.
{"material": "amorphous Si₃₉Hf₃₆Al₂₅ oxide", "nominal_atomic_percent": {"Al": 8.7, "Hf": 12.52, "O": 65.22, "Si": 13.57}, "how_its_cells_were_made": "The learned potential PET-MAD-S 1.6 cooled 6 melts of about 101 atoms (starting temperature 4000 to 4500 K) at 88 to 98 K/ps, with its pressure corrected to DFT's, to 45% of their starting temperature, and then to 300 K in a few ps. VASP, in r²SCAN+rVV10 without spin, then relaxed each glass's atoms and volume at 0 K. Springs kept the hot anions from pairing. So fast a quench leaves more disorder than a real glass has, and the composition may really crystallise or unmix.", "cell": "Number 2 of 6. One cell's values scatter about the glass's.", "atoms_in_the_cell": {"Al": 10, "Hf": 12, "O": 65, "Si": 13}, "structure": {"method": "A learned potential's quench, last relaxed in r²SCAN+rVV10 by our DFT code.", "cubic_cell_side_angstrom": 10.84, "positions_angstrom": {"Al": [[7.49, 9.59, 9.23], [4.0, 1.04, 2.02], [8.57, 8.29, 6.92], [6.52, 4.11, 5.93], [6.6, 1.6, 7.96], [7.62, 7.71, 1.05], [2.12, 0.48, 4.38], [4.74, 6.59, 10.76], [6.35, 0.32, 3.33], [0.68, 6.07, 9.89]], "Hf": [[4.52, 9.42, 0.21], [7.93, 3.35, 2.74], [7.38, 4.55, 10.21], [1.52, 0.06, 0.52], [0.17, 2.76, 2.81], [6.49, 1.24, 0.33], [2.42, 10.16, 6.86], [5.56, 6.92, 7.7], [3.09, 4.3, 6.75], [9.82, 0.13, 7.81], [9.83, 1.86, 10.53], [9.91, 0.2, 4.61]], "O": [[2.47, 0.46, 2.63], [9.6, 2.27, 8.53], [10.32, 7.07, 2.2], [6.52, 5.63, 6.66], [5.79, 9.39, 4.12], [1.02, 10.32, 5.41], [7.71, 8.06, 5.4], [2.41, 9.27, 10.36], [2.4, 4.72, 4.96], [8.33, 0.7, 0.0], [5.06, 1.33, 4.04], [9.7, 4.22, 6.58], [4.37, 4.41, 3.13], [2.0, 3.46, 2.67], [3.26, 0.44, 8.35], [3.88, 7.64, 3.9], [2.44, 3.0, 8.06], [7.05, 8.32, 8.07], [3.73, 7.76, 1.25], [10.59, 10.62, 9.89], [0.42, 5.29, 8.35], [7.03, 1.61, 2.25], [5.49, 1.06, 6.72], [5.99, 7.82, 0.48], [3.52, 0.37, 0.41], [1.4, 1.65, 10.05], [3.85, 5.79, 7.56], [9.23, 2.03, 3.51], [6.05, 10.36, 10.07], [9.45, 1.52, 6.2], [5.4, 10.67, 1.83], [4.31, 7.97, 9.42], [7.12, 3.87, 4.36], [10.74, 7.62, 9.98], [9.72, 4.52, 2.62], [8.39, 6.07, 0.78], [8.67, 4.98, 8.84], [8.68, 3.26, 0.48], [9.5, 6.85, 7.06], [0.02, 9.36, 0.95], [7.87, 10.49, 4.03], [9.29, 9.16, 8.61], [0.13, 1.46, 1.33], [7.44, 2.94, 7.04], [6.49, 4.24, 1.4], [3.44, 10.0, 5.03], [5.96, 5.83, 9.6], [2.08, 8.51, 7.87], [0.67, 1.53, 4.21], [6.47, 2.55, 9.56], [2.34, 6.58, 9.9], [7.67, 8.15, 2.7], [7.74, 0.3, 8.23], [4.82, 3.39, 5.97], [4.18, 5.09, 0.6], [3.0, 1.53, 5.6], [0.96, 0.71, 7.64], [8.42, 8.87, 10.79], [2.28, 6.01, 2.67], [0.09, 5.13, 0.4], [9.43, 9.8, 6.25], [4.67, 2.49, 1.29], [4.73, 8.24, 6.37], [10.2, 9.49, 3.41], [1.69, 8.53, 2.7]], "Si": [[4.87, 4.08, 1.6], [7.42, 8.87, 4.1], [2.78, 4.66, 3.4], [4.48, 8.76, 4.89], [2.08, 1.54, 8.57], [10.01, 9.02, 10.22], [4.61, 1.75, 5.57], [9.79, 5.45, 7.7], [0.1, 8.55, 2.38], [2.91, 7.48, 2.61], [2.62, 8.03, 9.31], [9.09, 2.83, 7.06], [9.88, 5.7, 1.47]]}}, "density": {"method": "The volume that VASP's r²SCAN+rVV10 gave after the learned potential's quench.", "known_error": "It was 4% from the measured density (root mean square) in 45 oxide glasses and dense films.", "g_per_cm3": 4.98}, "thermal_conductivity": {"method": "Calculated by the harmonic theory of Allen and Feldman, in r²SCAN+rVV10 without spin, by our plane-wave PAW DFT code. That relaxed the cell's atoms again at its volume, to 0.003 eV/Å, and found its force constants by perturbation theory, at 500 eV and Γ. They were interpolated to 4×4×4 wavevectors, with the long-ranged forces of the Born charges. A mode's diffusivity sums its couplings to the others by the heat flux, and we gave that sum's delta function a Gaussian's standard deviation of 1.4 meV, which is four spacings of the lower half of the modes. The modes have Bose–Einstein statistics, and the structure is frozen at every temperature. Anharmonicity, the long free paths of sound waves, any electrons' heat and a film's interfaces are left out.", "known_error": "It usually reads low, and it failed its check on films. For about 55 bulk oxide glasses at room temperature, it gave a median 0.8 of the measured value, and 0.65 to 1.1 for eight in ten. About a quarter of those were measured as diffusivities, which we multiplied by our own heat capacities. For 19 oxide and nitride films the median was 0.8 too, but that range was 0.5 to 1.6, and it predicted the changes between one laboratory's films no better than assuming none. In–Zn and In–Ga–Zn oxides read 0.45 to 0.75, and no oxide of Hf or Zr could be checked. Other temperatures are nearly unchecked, and the cold values can be much lower still, as Si₃N₄'s was at 100 K.", "at_300_k_w_per_m_k": 0.708, "along_x_y_and_z_at_300_k_w_per_m_k": [0.738, 0.651, 0.736], "by_temperature_w_per_m_k": {"100 K": 0.328, "150 K": 0.466, "200 K": 0.571, "250 K": 0.649, "300 K": 0.708, "400 K": 0.788, "500 K": 0.836, "600 K": 0.867}}, "dielectric_response": {"method": "Perturbation theory in r²SCAN+rVV10 by our DFT code, on a shifted 2×2×2 mesh, with the ions' part from the harmonic modes at Γ. One soft mode can dominate that part in a cell.", "known_error": "These weren't themselves checked against measurements. In 356 oxide cells both constants were a median 2% above those of a method in VASP, whose static constant erred by about 25% against measured oxides. That one was 1.6 to 1.8 times too high for five of nine films with much La or Zr, and only 0.4 to 0.6 of the four highest measured constants, those of Nb₂O₅, SrTa₂O₆, LaLuO₃ and a bismuth borate.", "electronic_dielectric_constant": 3.03, "static_dielectric_constant": 9.22, "mean_born_charges_e": {"Al": 2.9, "Hf": 4.55, "O": -1.96, "Si": 3.38}}, "run_times": ["r²SCAN+rVV10 relaxation, perturbation theory with a field and Allen–Feldman sums in our DFT code (100 atoms): 550 s on 16 vCPUs (AMD EPYC)."]}